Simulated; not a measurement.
{"formula": "ScTiFe4", "space_group": "F-43m", "property": "plasma frequency and Fermi velocity", "method": {"name": "r²SCAN", "program": "The DFT code and BoltzTraP2 26.3.1", "known_error": "In our tests on 28 metals, its plasma frequencies missed the measured ones by 13% in the median and were mostly too high, most of all in the magnets Fe and FeSn, at 1.7 and 2.6 times the measured."}, "notes": ["BoltzTraP2 interpolated the bands from 104 irreducible k-points. The sums over the Fermi surface are at 300 K, without spin–orbit coupling. The plasma frequency is Drude's, unscreened. All electrons are taken to have one mean free path λ, which isn't calculated. Correlations that make electrons heavier are left out.", "These are the figures of the magnetic order that is given, and can change much with that order.", "The remaining notes are on the crystal's structure and ground state.", "r²SCAN can give a metal moments that are too large, or that the real one lacks, and can choose the wrong order."], "structure": {"cell": {"a": 6.947}, "sites": [["Sc", "4a", 0, 0, 0], ["Ti", "4c", 0.25, 0.25, 0.25], ["Fe", "16e", 0.6251, 0.6251, 0.6251]], "relaxed_in": "r²SCAN", "starting_structure": "a calculated one from the Alexandria database"}, "values": {"plasma_frequency_eV": 3.58, "rms_fermi_velocity_1e5_m_per_s": 4.05, "resistivity_times_mean_free_path_1e-16_ohm_m2": 17.6, "spin_polarisation_of_current_percent": 37}, "ground_state": {"method": "r²SCAN", "program": "dft", "energy_above_hull_meV_per_atom": 0, "magnetic_order": "ferrimagnetic"}, "notes_on_the_results": {"notes": ["The mean plasma frequency is 2.96 eV for the majority spin and 2.01 eV for the minority spin, which add in squares. In these sums the two spins have 0.16 and 0.26 states per eV and atom, with root-mean-square velocities of 5.46 and 2.88 × 10⁵ m/s. With one relaxation time, the current's spin polarisation is 37%, in favour of the majority spin."]}, "run_times": {"this_property": ["r²SCAN single point with band energies, 2 runs (6 atoms, 1,024 k-points, spin-polarised): 21 s (bands at 45 k-points) and 28 s (bands at 104 k-points) on 4 vCPUs (Intel Xeon).", "r²SCAN single point with band energies (6 atoms, 1,024 k-points, bands at 320 k-points, spin-polarised): 19 s on 16 vCPUs (AMD EPYC).", "BoltzTraP2, band interpolation and Boltzmann transport, 2 runs (6 atoms, 9 bands): 8 s (45 irreducible k-points) and 8 s (104 irreducible k-points) on 4 vCPUs (Intel Xeon).", "Together these used 9.4 vCPU-minutes."]}}